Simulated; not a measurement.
{"formula": "Ga3AlAs4", "space_group": "P-43m", "property": "dielectric response", "method": {"name": "r²SCAN perturbation theory, at 0 K", "program": "dft", "known_error": "In our tests against measurements, in r²SCAN, electronic permittivities of main-group and closed-shell compounds were typically 4% too high (65 crystals), and static ones under 20 were 4% off (85, mostly measured at room temperature)."}, "notes": ["In our tests on crystals that have gaps under 1.5 eV and no Pb or Bi, the electronic permittivity was up to 40% off.", "The indices and the reflectance, at normal incidence, hold well below the gap and above the vibrations, and the polarisability is by Clausius and Mossotti's relation.", "Tensors have x along a and y in the plane of a and b, and a Born tensor is that of the atom at its site's listed position, with a row for each direction of the field.", "The listed frequencies are harmonic, at Γ and transverse, with each degenerate set given once. Stability away from Γ wasn't calculated.", "The static permittivity is for a cell that keeps its shape, so it leaves out any part from a piezoelectric strain.", "The remaining notes are on the crystal's structure and ground state.", "The gap in r²SCAN is typically 20 to 30% too narrow, by our tests."], "caution": "Some of these results are doubtful; see the notes after them.", "structure": {"cell": {"a": 5.671}, "sites": [["Ga", "3c", 0, 0.5, 0.5], ["Al", "1a", 0, 0, 0], ["As", "4e", 0.2498, 0.2498, 0.2498]], "relaxed_in": "r²SCAN", "starting_structure": "an ordered model of a disordered alloy, made by putting other elements into a structure from the Materials Project or the Crystallography Open Database and relaxing it with the learned potential PET-OMat"}, "values": {"static_permittivity": 12.6, "electronic_permittivity": 10.6, "ionic_permittivity": 2.0, "refractive_index": 3.26, "principal_refractive_indices": [3.257, 3.257, 3.257], "birefringence": 0.0, "reflectance_below_the_gap": 0.281, "electronic_polarisability_Å3_per_formula_unit": 33.2, "static_permittivity_tensor": [[12.6, 0, 0], [0, 12.6, 0], [0, 0, 12.6]], "electronic_permittivity_tensor": [[10.6, 0, 0], [0, 10.6, 0], [0, 0, 10.6]], "born_charges_e": [{"site": "Ga", "mean": 2.2, "tensor": [[2.25, 0, 0], [0, 2.17, 0], [0, 0, 2.17]]}, {"site": "Al", "mean": 2.02}, {"site": "As", "mean": -2.15, "tensor": [[-2.15, 0.01, 0.01], [0.01, -2.15, 0.01], [0.01, 0.01, -2.15]]}], "infrared_active_frequencies_cm-1": [95, 241, 257, 360], "permittivity_that_each_adds": [0.03, 0.0, 1.42, 0.54], "other_optical_frequencies_cm-1": [81, 218, 225, 246], "highest_polar_longitudinal_frequency_cm-1": 370}, "ground_state": {"method": "r²SCAN", "program": "dft", "energy_above_hull_meV_per_atom": 3, "magnetic_order": "none"}, "notes_on_the_results": {"notes": ["The k-mesh may be coarse for the vibrations. It wasn't refined further, since a small error in their forces would change the static permittivity by under 4%.", "The least direct gap is only 1.30 eV in r²SCAN, whose gaps are usually too narrow, so the electronic permittivity and the figures that follow from it may be too large. In our tests r²SCAN's ε∞ was 7% above measurement in GaAs, but 29% in Cu₂O, whose band edge has d states.", "Of the 2.00 that the ions add to the mean permittivity, 1.42 comes from the vibration at 257 cm⁻¹ (kinetic energy 54% Ga and 45% As) and 0.54 from that at 360 cm⁻¹ (80% Al and 18% As). The polar vibrations' mean frequency, weighted by what each adds and taken over inverse squares, is 276 cm⁻¹. That leaves out those under 257 cm⁻¹, which together add only 0.03.", "The lowest optical vibration's kinetic energy is 57% Ga and 43% As, and the highest one's 80% Al and 18% As."]}, "run_times": {"this_property": ["r²SCAN DFPT Γ-point phonons, permittivity and Born charges with their ground state (8 atoms, 128 k-points, 432-point k-mesh for the density and further k-points of its own for the field's response): 35 s on 16 vCPUs (AMD EPYC)."]}}